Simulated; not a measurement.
{"material": "amorphous Hf₅₉Ti₄₁ oxide", "nominal_atomic_percent": {"Hf": 19.67, "O": 66.67, "Ti": 13.67}, "how_its_cells_were_made": "The learned potential PET-MAD-S 1.6 cooled 6 melts of about 102 atoms (starting temperature 4100 to 4400 K) at 89 to 97 K/ps, with its pressure corrected to DFT's, to 45% of their starting temperature, and then to 300 K in a few ps. VASP, in r²SCAN+rVV10 without spin, then relaxed each glass's atoms and volume at 0 K. Springs kept the hot anions from pairing. So fast a quench leaves more disorder than a real glass has, and the composition may really crystallise or unmix.", "cell": "Number 2 of 6. One cell's values scatter about the glass's.", "atoms_in_the_cell": {"Hf": 20, "O": 68, "Ti": 14}, "structure": {"method": "A learned potential's quench, last relaxed in r²SCAN+rVV10 by our DFT code.", "cubic_cell_side_angstrom": 10.802, "positions_angstrom": {"Hf": [[8.75, 9.92, 5.58], [5.08, 5.83, 8.67], [7.24, 0.73, 9.85], [0.61, 6.44, 10.29], [5.74, 0.9, 2.15], [9.81, 4.64, 2.33], [2.26, 0.18, 8.81], [7.57, 6.35, 5.29], [5.13, 8.91, 10.03], [2.45, 3.76, 3.26], [9.42, 3.68, 10.35], [3.2, 3.43, 0.03], [0.52, 7.82, 6.73], [2.57, 1.97, 5.88], [0.76, 1.4, 0.57], [10.16, 1.97, 7.63], [3.64, 7.0, 5.09], [3.84, 6.7, 1.37], [10.62, 4.44, 5.35], [4.93, 4.26, 5.62]], "O": [[4.87, 4.14, 9.87], [6.99, 5.57, 9.82], [9.1, 5.74, 6.65], [1.14, 5.9, 5.97], [1.16, 6.67, 8.34], [2.23, 4.67, 9.48], [6.02, 1.84, 8.62], [6.46, 9.92, 2.79], [7.79, 7.78, 3.91], [3.57, 7.74, 3.19], [5.81, 10.62, 0.28], [6.11, 10.17, 8.48], [6.86, 10.62, 6.19], [8.95, 0.3, 4.01], [2.63, 1.62, 10.16], [3.48, 5.16, 4.38], [2.02, 2.56, 1.64], [1.58, 9.51, 7.41], [0.73, 4.81, 3.37], [8.2, 9.63, 10.27], [10.04, 8.34, 5.17], [5.08, 2.63, 1.09], [9.11, 9.02, 2.1], [5.8, 7.72, 8.38], [10.37, 0.28, 1.75], [0.08, 4.83, 0.59], [10.57, 8.3, 10.63], [6.08, 2.44, 5.99], [0.01, 2.43, 9.7], [3.81, 0.56, 7.1], [4.01, 0.22, 2.78], [3.27, 4.74, 1.61], [2.37, 0.16, 4.91], [8.72, 3.48, 8.39], [1.21, 2.94, 4.83], [6.7, 7.97, 0.66], [4.12, 8.82, 1.06], [3.4, 3.57, 6.93], [7.8, 0.71, 1.24], [6.94, 4.4, 4.66], [4.42, 6.9, 10.24], [4.53, 8.81, 5.98], [5.87, 5.55, 1.41], [3.88, 2.74, 4.44], [2.02, 6.98, 0.72], [2.06, 8.24, 5.38], [9.0, 0.7, 8.87], [0.52, 3.87, 7.28], [0.51, 8.15, 2.79], [8.05, 4.43, 1.14], [9.85, 0.3, 6.55], [7.51, 2.68, 10.46], [9.19, 2.92, 6.01], [3.72, 6.0, 7.11], [9.09, 6.53, 1.75], [7.01, 1.91, 3.34], [9.5, 5.65, 9.51], [7.58, 8.13, 6.41], [1.34, 1.43, 7.43], [5.55, 6.37, 5.19], [9.18, 3.12, 3.59], [3.51, 9.57, 9.27], [9.82, 8.64, 7.92], [6.47, 5.13, 7.28], [1.79, 10.23, 1.38], [9.35, 5.75, 4.16], [9.99, 2.63, 1.33], [0.55, 10.66, 9.85]], "Ti": [[5.68, 1.01, 7.16], [7.44, 6.29, 0.75], [2.85, 9.76, 6.08], [3.17, 9.53, 2.38], [8.98, 1.4, 2.58], [7.49, 9.51, 1.43], [1.96, 4.98, 7.63], [6.26, 3.85, 0.36], [8.24, 5.18, 8.17], [0.15, 9.23, 1.46], [9.51, 7.6, 3.36], [9.76, 9.69, 9.34], [7.67, 2.78, 4.86], [6.11, 8.93, 7.01]]}}, "density": {"method": "The volume that VASP's r²SCAN+rVV10 gave after the learned potential's quench.", "known_error": "It was 4% from the measured density (root mean square) in 45 oxide glasses and dense films.", "g_per_cm3": 7.02}, "thermal_conductivity": {"method": "Calculated by the harmonic theory of Allen and Feldman, in r²SCAN+rVV10 without spin, by our plane-wave PAW DFT code. That relaxed the cell's atoms again at its volume, to 0.003 eV/Å, and found its force constants by perturbation theory, at 500 eV and Γ. They were interpolated to 4×4×4 wavevectors, with the long-ranged forces of the Born charges. A mode's diffusivity sums its couplings to the others by the heat flux, and we gave that sum's delta function a Gaussian's standard deviation of 1.1 meV, which is four spacings of the lower half of the modes. The modes have Bose–Einstein statistics, and the structure is frozen at every temperature. Anharmonicity, the long free paths of sound waves, any electrons' heat and a film's interfaces are left out.", "known_error": "It usually reads low, and it failed its check on films. For about 55 bulk oxide glasses at room temperature, it gave a median 0.8 of the measured value, and 0.65 to 1.1 for eight in ten. About a quarter of those were measured as diffusivities, which we multiplied by our own heat capacities. For 19 oxide and nitride films the median was 0.8 too, but that range was 0.5 to 1.6, and it predicted the changes between one laboratory's films no better than assuming none. In–Zn and In–Ga–Zn oxides read 0.45 to 0.75, and no oxide of Hf or Zr could be checked. Other temperatures are nearly unchecked, and the cold values can be much lower still, as Si₃N₄'s was at 100 K.", "at_300_k_w_per_m_k": 0.841, "along_x_y_and_z_at_300_k_w_per_m_k": [0.795, 0.889, 0.839], "by_temperature_w_per_m_k": {"100 K": 0.394, "150 K": 0.556, "200 K": 0.68, "250 K": 0.773, "300 K": 0.841, "400 K": 0.928, "500 K": 0.977, "600 K": 1.01}}, "dielectric_response": {"method": "Perturbation theory in r²SCAN+rVV10 by our DFT code, on a shifted 2×2×2 mesh, with the ions' part from the harmonic modes at Γ. One soft mode can dominate that part in a cell.", "known_error": "These weren't themselves checked against measurements. In 356 oxide cells both constants were a median 2% above those of a method in VASP, whose static constant erred by about 25% against measured oxides. That one was 1.6 to 1.8 times too high for five of nine films with much La or Zr, and only 0.4 to 0.6 of the four highest measured constants, those of Nb₂O₅, SrTa₂O₆, LaLuO₃ and a bismuth borate.", "electronic_dielectric_constant": 4.59, "static_dielectric_constant": 19.0, "mean_born_charges_e": {"Hf": 5.21, "O": -2.49, "Ti": 4.64}}, "run_times": ["r²SCAN+rVV10 relaxation, perturbation theory with a field and Allen–Feldman sums in our DFT code (102 atoms): 848 s on 16 vCPUs (AMD EPYC)."]}